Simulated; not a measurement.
{"formula": "CoNi2", "space_group": "I4/mmm", "property": "Bader charges", "method": {"name": "r²SCAN, with Bader's analysis of the density", "program": "our DFT code", "known_error": "In our tests on over 100 crystals, our DFT code's and VASP's mean charges of an element differed by 0.01 e in the median, and by about 0.3 e at most, in perchlorates, where our DFT code's match a calculation with all the electrons."}, "notes": ["A Bader charge is not an oxidation state: in a salt it's usually smaller, and in an alloy it also counts how the atoms share the space.", "Our own script averages the atoms' charges, and gives any maximum of the density on a bond between two like atoms of a non-metal or metalloid to those atoms.", "Electrons between the atoms, as in an electride, count as an atom's unless the density has a maximum there.", "The remaining notes are on the crystal's structure and ground state.", "r²SCAN puts the magnetic metals Cr, Fe and Co too low in energy beside many of their compounds, so one that has been made can seem unstable, most of all where that element is among its competing phases.", "r²SCAN can give a metal moments that are too large, or that the real one lacks, and can choose the wrong order."], "values": {"mean_charges_e": {"Co": 0.16, "Ni": -0.08}, "mean_basin_volumes_Å3": {"Co": 10.3, "Ni": 10.7}}, "structure": {"cell": {"a": 2.448, "c": 10.573}, "sites": [["Co", "2a", 0, 0, 0], ["Ni", "4e", 0, 0, 0.3338]], "relaxed_in": "r²SCAN", "starting_structure": "a calculated one from the Alexandria database"}, "ground_state": {"method": "r²SCAN", "program": "our DFT code", "energy_above_hull_meV_per_atom": 6, "magnetic_order": "ferromagnetic"}, "run_times": {"this_property": ["Our DFT code, r²SCAN single point with Bader charges (3 atoms, 6,561 k-points, spin-polarised): 69 s on 4 vCPUs (AMD EPYC)."]}}